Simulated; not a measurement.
{"formula": "Ba9La3Mg5Nb7O36", "space_group": "Pmm2", "property": "spin–orbit splittings at the band edges", "method": {"name": "r²SCAN with spin–orbit coupling", "program": "dft", "known_error": "In our tests on 11 semiconductors with no atom heavier than tellurium, r²SCAN's split-off energies were typically 5% under the measured ones (in Carrier and Wei, arXiv:cond-mat/0403409), while its gaps are usually too narrow, and its spin splittings have had only one test against measurement (Sakano et al., arXiv:1205.3005)."}, "notes": ["The bands, and so the gap, were made self-consistent with spin–orbit coupling, with no atom moved.", "The remaining notes are on the crystal's structure and ground state.", "In a wide-gap oxide of Ti, V, Nb, Ta, Mo or W, the gap in r²SCAN is typically 0 to 15% below the measured edge of absorption, by our tests."], "caution": "Some of these results are doubtful; see the notes after them.", "structure": {"cell": {"a": 5.739, "b": 17.239, "c": 8.179}, "sites": [["Ba", "1a", 0, 0, 0.005], ["Ba", "1a", 0, 0, 0.4915], ["Ba", "1d", 0.5, 0.5, 0.0001], ["Ba", "2g", 0, 0.3372, 0.5004], ["Ba", "2h", 0.5, 0.1706, 0.49], ["Ba", "2h", 0.5, 0.1705, 0.0042], ["La", "1d", 0.5, 0.5, 0.5386], ["La", "2g", 0, 0.3297, 0.0346], ["Mg", "1b", 0, 0.5, 0.2473], ["Mg", "2g", 0, 0.1654, 0.2507], ["Mg", "2h", 0.5, 0.3347, 0.7507], ["Nb", "1b", 0, 0.5, 0.7508], ["Nb", "1c", 0.5, 0, 0.2438], ["Nb", "1c", 0.5, 0, 0.7456], ["Nb", "2g", 0, 0.1748, 0.7492], ["Nb", "2h", 0.5, 0.3374, 0.247], ["O", "1b", 0, 0.5, 0.4989], ["O", "1b", 0, 0.5, 0.9861], ["O", "1c", 0.5, 0, 0.5054], ["O", "1c", 0.5, 0, 0.9986], ["O", "2g", 0, 0.1648, 0.5111], ["O", "2g", 0, 0.1699, 0.9907], ["O", "2h", 0.5, 0.334, 1.0008], ["O", "2h", 0.5, 0.3412, 0.4863], ["O", "4i", 0.246, 0.4134, 0.2316], ["O", "4i", 0.2435, 0.2494, 0.7501], ["O", "4i", 0.2473, 0.2558, 0.2378], ["O", "4i", 0.255, 0.0814, 0.7524], ["O", "4i", 0.2522, 0.4213, 0.7356], ["O", "4i", 0.2594, 0.0808, 0.2516]], "relaxed_in": "r²SCAN", "starting_structure": "a calculated one from the Alexandria database"}, "values": {"r²SCAN_gap_without_the_coupling_eV": 3.02, "r²SCAN_gap_with_the_coupling_eV": 3.01, "valence_top_at": "Γ", "conduction_bottom_at": "Γ", "valence_spin_splitting_meV": 0, "valence_spin_splitting_coefficient_α_eV_Å": "under 0.05", "conduction_spin_splitting_meV": 0, "conduction_spin_splitting_coefficient_α_eV_Å": "under 0.05"}, "ground_state": {"method": "r²SCAN", "program": "dft", "energy_above_hull_meV_per_atom": 30, "magnetic_order": "none"}, "notes_on_the_results": {"notes": ["Without the coupling, the conduction edge at Γ has three levels within 215 meV. With it, the second pair of levels there lies 158 meV higher than the first, and the third 244 meV higher. The closest fit to one threefold level has a split-off energy of 93 meV, with the reverse of the coupling's sign in p orbitals. That doesn't count as a value, since they may be unrelated f levels of La.", "Without the coupling, the valence edge isn't a threefold level that lies clear of the other bands, so it gets no split-off energy.", "Spins at the valence edge: the band's two branches lie within 1 meV of each other. Near Γ they have no splitting that is linear in k, or one with a coefficient under 0.05 eV Å. The fit gives about 0.022, which is too small to be resolved here.", "Spins at the conduction edge: the band's two branches lie within 1 meV of each other. Near Γ they have no splitting that is linear in k, or one with a coefficient under 0.05 eV Å. The fit gives about 0.012, which is too small to be resolved here."]}, "run_times": {"this_property": ["r²SCAN+SOC single point with band energies (60 atoms, 12 k-points, with a search for the band edges over many further k-points): 14 min on 16 vCPUs (Intel Xeon)."]}}